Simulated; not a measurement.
{"series": "Core levels after adsorption of AcOH on bare silicides and aluminides", "what_changes": "the compound", "about": "These values are gathered from the members' own records, and the series may have further members that aren't given here. A pair of members is compared in the methods that have both. The methods disagree on it if two put it in opposite orders, each by more than any stated margin, and it's otherwise too close to tell if one is within that margin. Signs are counted likewise. A percentage is null where the mean size is within the margin. Agreement between methods doesn't show that they're right.", "quantities": [{"quantity": "O 1s binding energy from the Fermi level, in eV", "methods_and_checks": ["Plane-wave PAW DFT in VASP 6.6.1, as the difference of total energies with and without a core hole, corrected on a surface for the hole's periodic images. Each functional takes the same structure, which r²SCAN+rVV10 in our DFT code relaxed, mostly from a learned potential's proposal. Each element's binding energies are tied to one measured line, so the functionals' agreement on their size shows little, and it's their changes between members that test them. The runs have a frozen core, and on our test molecules r²SCAN's 2p shifts of Al, Si, P and S were on average 6 to 7% larger than all-electron PySCF's, by up to 0.6 eV, and some metals' were off by as large a share or more. A small shift whose initial- and final-state parts nearly cancel can be off by a larger one. A member with unlike atoms of an element gives the sort that its note names. Unless the quantity names an element, that atom can be of another element from one member to the next, as the one that binds comes first. Outside metals each face has its own zero, its vacuum level, so a change of binding energy between faces includes that of their potentials, and spectra wouldn't show it as it stands. Members can differ in their site and coverage, and their own records have the known errors."], "members": [{"member": "bare C54-TiSi₂(001)", "note": "1s of O in AcOH, bonded to C, and to Si and Ti of the surface; its sort is unchecked against measurements", "r²SCAN": 532.08, "RPBE": 532.01, "PBEsol": 532.18}, {"member": "bare CoSi₂(111), ending in a Si–Co–Si trilayer", "note": "1s of O in AcOH, bonded to C, and to Si of the surface; its sort is unchecked against measurements", "r²SCAN": 533.12, "RPBE": 532.97, "PBEsol": 533.11}, {"member": "bare NiSi(010), in the setting Pnma, whose b is the shortest axis", "note": "1s of O in AcOH, bonded to C, and to Si of the surface; its sort is unchecked against measurements", "r²SCAN": 531.61, "RPBE": 531.59, "PBEsol": 531.75}, {"member": "bare NiAl(110)", "note": "1s of O in AcOH, bonded to C, and to Al of the surface; its sort is unchecked against measurements", "r²SCAN": 532.77, "RPBE": 532.61, "PBEsol": 532.74}, {"member": "bare RuAl(110)", "note": "1s of O in AcOH, bonded to C, and to Al and Ru of the surface; its sort is unchecked against measurements", "r²SCAN": 531.47, "RPBE": 531.48, "PBEsol": 531.65}], "agreement": {"margin": 0.1, "all methods": {"on_each_member's_sign": {"agree": 5, "disagree": 0}, "on_each_pair's_order": {"agree": 9, "disagree": 0, "too_close_to_tell": 1}}, "RPBE against r²SCAN": {"on_each_member's_sign": {"agree": 5, "disagree": 0}, "on_each_pair's_order": {"agree": 10, "disagree": 0}, "mean_difference": -0.078, "mean_absolute_difference_as_percent_of_the_mean_size": 0.0, "mean_absolute_difference_in_changes_between_members_as_percent_of_their_mean_size": 10.5}, "PBEsol against r²SCAN": {"on_each_member's_sign": {"agree": 5, "disagree": 0}, "on_each_pair's_order": {"agree": 9, "disagree": 0, "too_close_to_tell": 1}, "mean_difference": 0.076, "mean_absolute_difference_as_percent_of_the_mean_size": 0.0, "mean_absolute_difference_in_changes_between_members_as_percent_of_their_mean_size": 12.8}}}, {"quantity": "shift from free AcOH's O bonded to C, in eV", "methods_and_checks": ["Plane-wave PAW DFT in VASP 6.6.1, as the difference of total energies with and without a core hole, corrected on a surface for the hole's periodic images. Each functional takes the same structure, which r²SCAN+rVV10 in our DFT code relaxed, mostly from a learned potential's proposal. Each element's binding energies are tied to one measured line, so the functionals' agreement on their size shows little, and it's their changes between members that test them. The runs have a frozen core, and on our test molecules r²SCAN's 2p shifts of Al, Si, P and S were on average 6 to 7% larger than all-electron PySCF's, by up to 0.6 eV, and some metals' were off by as large a share or more. A small shift whose initial- and final-state parts nearly cancel can be off by a larger one. A member with unlike atoms of an element gives the sort that its note names. Unless the quantity names an element, that atom can be of another element from one member to the next, as the one that binds comes first. Outside metals each face has its own zero, its vacuum level, so a change of binding energy between faces includes that of their potentials, and spectra wouldn't show it as it stands. Members can differ in their site and coverage, and their own records have the known errors."], "members": [{"member": "bare C54-TiSi₂(001)", "note": "1s of O in AcOH, bonded to C, and to Si and Ti of the surface; counted from free AcOH's O bonded to C; its sort is unchecked against measurements", "RPBE": -2.42, "PBEsol": -2.24}, {"member": "bare CoSi₂(111), ending in a Si–Co–Si trilayer", "note": "1s of O in AcOH, bonded to C, and to Si of the surface; counted from free AcOH's O bonded to C; its sort is unchecked against measurements", "r²SCAN": 0.23, "RPBE": -0.06, "PBEsol": 0.05}, {"member": "bare NiSi(010), in the setting Pnma, whose b is the shortest axis", "note": "1s of O in AcOH, bonded to C, and to Si of the surface; counted from free AcOH's O bonded to C; its sort is unchecked against measurements", "RPBE": -1.97, "PBEsol": -1.78}, {"member": "bare NiAl(110)", "note": "1s of O in AcOH, bonded to C, and to Al of the surface; counted from free AcOH's O bonded to C; its sort is unchecked against measurements", "r²SCAN": -0.59, "RPBE": -0.87, "PBEsol": -0.71}, {"member": "bare RuAl(110)", "note": "1s of O in AcOH, bonded to C, and to Al and Ru of the surface; counted from free AcOH's O bonded to C; its sort is unchecked against measurements", "RPBE": -2.03, "PBEsol": -1.81}]}, {"quantity": "C 1s binding energy from the Fermi level, in eV", "methods_and_checks": ["Plane-wave PAW DFT in VASP 6.6.1, as the difference of total energies with and without a core hole, corrected on a surface for the hole's periodic images. Each functional takes the same structure, which r²SCAN+rVV10 in our DFT code relaxed, mostly from a learned potential's proposal. Each element's binding energies are tied to one measured line, so the functionals' agreement on their size shows little, and it's their changes between members that test them. The runs have a frozen core, and on our test molecules r²SCAN's 2p shifts of Al, Si, P and S were on average 6 to 7% larger than all-electron PySCF's, by up to 0.6 eV, and some metals' were off by as large a share or more. A small shift whose initial- and final-state parts nearly cancel can be off by a larger one. A member with unlike atoms of an element gives the sort that its note names. Unless the quantity names an element, that atom can be of another element from one member to the next, as the one that binds comes first. Outside metals each face has its own zero, its vacuum level, so a change of binding energy between faces includes that of their potentials, and spectra wouldn't show it as it stands. Members can differ in their site and coverage, and their own records have the known errors."], "members": [{"member": "bare C54-TiSi₂(001)", "note": "1s of C in AcOH, bonded to 2 O and C, and to Si of the surface; its sort is unchecked against measurements", "r²SCAN": 287.28, "RPBE": 287.18, "PBEsol": 287.31}, {"member": "bare CoSi₂(111), ending in a Si–Co–Si trilayer", "note": "1s of C in AcOH, bonded to 2 O and C; its sort is unchecked against measurements", "r²SCAN": 287.72, "RPBE": 287.47, "PBEsol": 287.63}, {"member": "bare NiSi(010), in the setting Pnma, whose b is the shortest axis", "note": "1s of C in AcOH, bonded to 2 O and C, and to Si of the surface; its sort is unchecked against measurements", "r²SCAN": 286.84, "RPBE": 286.79, "PBEsol": 286.92}, {"member": "bare NiAl(110)", "note": "1s of C in AcOH, bonded to 2 O and C; its sort is unchecked against measurements", "r²SCAN": 287.86, "RPBE": 287.6, "PBEsol": 287.75}, {"member": "bare RuAl(110)", "note": "1s of C in AcOH, bonded to 2 O and C, and to Ru of the surface; its sort is unchecked against measurements", "r²SCAN": 286.84, "RPBE": 286.81, "PBEsol": 286.97}], "agreement": {"margin": 0.1, "all methods": {"on_each_member's_sign": {"agree": 5, "disagree": 0}, "on_each_pair's_order": {"agree": 9, "disagree": 0, "too_close_to_tell": 1}}, "RPBE against r²SCAN": {"on_each_member's_sign": {"agree": 5, "disagree": 0}, "on_each_pair's_order": {"agree": 9, "disagree": 0, "too_close_to_tell": 1}, "mean_difference": -0.138, "mean_absolute_difference_as_percent_of_the_mean_size": 0.0, "mean_absolute_difference_in_changes_between_members_as_percent_of_their_mean_size": 22.6}, "PBEsol against r²SCAN": {"on_each_member's_sign": {"agree": 5, "disagree": 0}, "on_each_pair's_order": {"agree": 9, "disagree": 0, "too_close_to_tell": 1}, "mean_difference": 0.008, "mean_absolute_difference_as_percent_of_the_mean_size": 0.0, "mean_absolute_difference_in_changes_between_members_as_percent_of_their_mean_size": 22.3}}}, {"quantity": "shift from free AcOH's C bonded to 2 O and C, in eV", "methods_and_checks": ["Plane-wave PAW DFT in VASP 6.6.1, as the difference of total energies with and without a core hole, corrected on a surface for the hole's periodic images. Each functional takes the same structure, which r²SCAN+rVV10 in our DFT code relaxed, mostly from a learned potential's proposal. Each element's binding energies are tied to one measured line, so the functionals' agreement on their size shows little, and it's their changes between members that test them. The runs have a frozen core, and on our test molecules r²SCAN's 2p shifts of Al, Si, P and S were on average 6 to 7% larger than all-electron PySCF's, by up to 0.6 eV, and some metals' were off by as large a share or more. A small shift whose initial- and final-state parts nearly cancel can be off by a larger one. A member with unlike atoms of an element gives the sort that its note names. Unless the quantity names an element, that atom can be of another element from one member to the next, as the one that binds comes first. Outside metals each face has its own zero, its vacuum level, so a change of binding energy between faces includes that of their potentials, and spectra wouldn't show it as it stands. Members can differ in their site and coverage, and their own records have the known errors."], "members": [{"member": "bare C54-TiSi₂(001)", "note": "1s of C in AcOH, bonded to 2 O and C, and to Si of the surface; counted from free AcOH's C bonded to 2 O and C; its sort is unchecked against measurements", "r²SCAN": -4.22, "RPBE": -4.13, "PBEsol": -4.01}, {"member": "bare CoSi₂(111), ending in a Si–Co–Si trilayer", "note": "1s of C in AcOH, bonded to 2 O and C; counted from free AcOH's C bonded to 2 O and C; its sort is unchecked against measurements", "r²SCAN": -2.25, "RPBE": -2.44, "PBEsol": -2.34}, {"member": "bare NiSi(010), in the setting Pnma, whose b is the shortest axis", "note": "1s of C in AcOH, bonded to 2 O and C, and to Si of the surface; counted from free AcOH's C bonded to 2 O and C; its sort is unchecked against measurements", "r²SCAN": -3.69, "RPBE": -3.64, "PBEsol": -3.51}, {"member": "bare NiAl(110)", "note": "1s of C in AcOH, bonded to 2 O and C; counted from free AcOH's C bonded to 2 O and C; its sort is unchecked against measurements", "r²SCAN": -2.58, "RPBE": -2.75, "PBEsol": -2.6}, {"member": "bare RuAl(110)", "note": "1s of C in AcOH, bonded to 2 O and C, and to Ru of the surface; counted from free AcOH's C bonded to 2 O and C; its sort is unchecked against measurements", "r²SCAN": -3.68, "RPBE": -3.58, "PBEsol": -3.4}], "agreement": {"margin": 0.1, "all methods": {"on_each_member's_sign": {"agree": 5, "disagree": 0}, "on_each_pair's_order": {"agree": 9, "disagree": 0, "too_close_to_tell": 1}}, "RPBE against r²SCAN": {"on_each_member's_sign": {"agree": 5, "disagree": 0}, "on_each_pair's_order": {"agree": 9, "disagree": 0, "too_close_to_tell": 1}, "mean_difference": -0.024, "mean_absolute_difference_as_percent_of_the_mean_size": 3.7, "mean_absolute_difference_in_changes_between_members_as_percent_of_their_mean_size": 16.6}, "PBEsol against r²SCAN": {"on_each_member's_sign": {"agree": 5, "disagree": 0}, "on_each_pair's_order": {"agree": 9, "disagree": 0, "too_close_to_tell": 1}, "mean_difference": 0.112, "mean_absolute_difference_as_percent_of_the_mean_size": 4.8, "mean_absolute_difference_in_changes_between_members_as_percent_of_their_mean_size": 19.2}}}, {"quantity": "shift from free AcOH's O bonded to H and C, in eV", "methods_and_checks": ["Plane-wave PAW DFT in VASP 6.6.1, as the difference of total energies with and without a core hole, corrected on a surface for the hole's periodic images. Each functional takes the same structure, which r²SCAN+rVV10 in our DFT code relaxed, mostly from a learned potential's proposal. Each element's binding energies are tied to one measured line, so the functionals' agreement on their size shows little, and it's their changes between members that test them. The runs have a frozen core, and on our test molecules r²SCAN's 2p shifts of Al, Si, P and S were on average 6 to 7% larger than all-electron PySCF's, by up to 0.6 eV, and some metals' were off by as large a share or more. A small shift whose initial- and final-state parts nearly cancel can be off by a larger one. A member with unlike atoms of an element gives the sort that its note names. Unless the quantity names an element, that atom can be of another element from one member to the next, as the one that binds comes first. Outside metals each face has its own zero, its vacuum level, so a change of binding energy between faces includes that of their potentials, and spectra wouldn't show it as it stands. Members can differ in their site and coverage, and their own records have the known errors."], "members": [{"member": "bare C54-TiSi₂(001)", "note": "1s of O in AcOH, bonded to H and C, and to Ti of the surface; counted from free AcOH's O bonded to H and C; its sort is unchecked against measurements", "r²SCAN": -2.47, "RPBE": -2.57, "PBEsol": -2.42}, {"member": "bare CoSi₂(111), ending in a Si–Co–Si trilayer", "note": "1s of O in AcOH, bonded to H and C; counted from free AcOH's O bonded to H and C; its sort is unchecked against measurements", "r²SCAN": -1.42, "RPBE": -1.63, "PBEsol": -1.56}, {"member": "bare NiSi(010), in the setting Pnma, whose b is the shortest axis", "note": "1s of O in AcOH, bonded to H and C, and to Ni of the surface; counted from free AcOH's O bonded to H and C; its sort is unchecked against measurements", "r²SCAN": -2.74, "RPBE": -2.79, "PBEsol": -2.65}, {"member": "bare NiAl(110)", "note": "1s of O in AcOH, bonded to H and C; counted from free AcOH's O bonded to H and C; its sort is unchecked against measurements", "r²SCAN": -1.63, "RPBE": -1.84, "PBEsol": -1.73}, {"member": "bare RuAl(110)", "note": "1s of O in AcOH, bonded to H and C, and to Ru of the surface; counted from free AcOH's O bonded to H and C; its sort is unchecked against measurements", "r²SCAN": -2.21, "RPBE": -2.27, "PBEsol": -2.08}], "agreement": {"margin": 0.1, "all methods": {"on_each_member's_sign": {"agree": 5, "disagree": 0}, "on_each_pair's_order": {"agree": 10, "disagree": 0}}, "RPBE against r²SCAN": {"on_each_member's_sign": {"agree": 5, "disagree": 0}, "on_each_pair's_order": {"agree": 10, "disagree": 0}, "mean_difference": -0.126, "mean_absolute_difference_as_percent_of_the_mean_size": 6.0, "mean_absolute_difference_in_changes_between_members_as_percent_of_their_mean_size": 13.5}, "PBEsol against r²SCAN": {"on_each_member's_sign": {"agree": 5, "disagree": 0}, "on_each_pair's_order": {"agree": 10, "disagree": 0}, "mean_difference": 0.006, "mean_absolute_difference_as_percent_of_the_mean_size": 4.9, "mean_absolute_difference_in_changes_between_members_as_percent_of_their_mean_size": 21.0}}}, {"quantity": "shift from free AcOH's C bonded to 3 H and C, in eV", "methods_and_checks": ["Plane-wave PAW DFT in VASP 6.6.1, as the difference of total energies with and without a core hole, corrected on a surface for the hole's periodic images. Each functional takes the same structure, which r²SCAN+rVV10 in our DFT code relaxed, mostly from a learned potential's proposal. Each element's binding energies are tied to one measured line, so the functionals' agreement on their size shows little, and it's their changes between members that test them. The runs have a frozen core, and on our test molecules r²SCAN's 2p shifts of Al, Si, P and S were on average 6 to 7% larger than all-electron PySCF's, by up to 0.6 eV, and some metals' were off by as large a share or more. A small shift whose initial- and final-state parts nearly cancel can be off by a larger one. A member with unlike atoms of an element gives the sort that its note names. Unless the quantity names an element, that atom can be of another element from one member to the next, as the one that binds comes first. Outside metals each face has its own zero, its vacuum level, so a change of binding energy between faces includes that of their potentials, and spectra wouldn't show it as it stands. Members can differ in their site and coverage, and their own records have the known errors."], "members": [{"member": "bare C54-TiSi₂(001)", "note": "1s of C in AcOH, bonded to 3 H and C; counted from free AcOH's C bonded to 3 H and C; its sort is unchecked against measurements", "r²SCAN": -2.28, "RPBE": -2.33, "PBEsol": -2.26}, {"member": "bare CoSi₂(111), ending in a Si–Co–Si trilayer", "note": "1s of C in AcOH, bonded to 3 H and C; counted from free AcOH's C bonded to 3 H and C; its own record has a doubt; its sort is unchecked against measurements. With a hole in every cell the work function is under 2 eV, so the species probably draws too many electrons.", "r²SCAN": -0.1, "RPBE": -0.29, "PBEsol": -0.26}, {"member": "bare NiSi(010), in the setting Pnma, whose b is the shortest axis", "note": "1s of C in AcOH, bonded to 3 H and C; counted from free AcOH's C bonded to 3 H and C; its sort is unchecked against measurements", "r²SCAN": -2.14, "RPBE": -2.17, "PBEsol": -2.09}, {"member": "bare NiAl(110)", "note": "1s of C in AcOH, bonded to 3 H and C; counted from free AcOH's C bonded to 3 H and C; its own record has a doubt; its sort is unchecked against measurements. With a hole in every cell the work function is under 2 eV, so the species probably draws too many electrons.", "r²SCAN": -0.32, "RPBE": -0.52, "PBEsol": -0.44}, {"member": "bare RuAl(110)", "note": "1s of C in AcOH, bonded to 3 H and C; counted from free AcOH's C bonded to 3 H and C; its sort is unchecked against measurements", "r²SCAN": -1.77, "RPBE": -1.82, "PBEsol": -1.7}], "agreement": {"margin": 0.1, "all methods": {"on_each_member's_sign": {"agree": 4, "disagree": 0, "too_close_to_tell": 1}, "on_each_pair's_order": {"agree": 10, "disagree": 0}}, "RPBE against r²SCAN": {"on_each_member's_sign": {"agree": 4, "disagree": 0, "too_close_to_tell": 1}, "on_each_pair's_order": {"agree": 10, "disagree": 0}, "mean_difference": -0.104, "mean_absolute_difference_as_percent_of_the_mean_size": 7.9, "mean_absolute_difference_in_changes_between_members_as_percent_of_their_mean_size": 7.8}, "PBEsol against r²SCAN": {"on_each_member's_sign": {"agree": 4, "disagree": 0, "too_close_to_tell": 1}, "on_each_pair's_order": {"agree": 10, "disagree": 0}, "mean_difference": -0.028, "mean_absolute_difference_as_percent_of_the_mean_size": 6.4, "mean_absolute_difference_in_changes_between_members_as_percent_of_their_mean_size": 10.2}}}, {"quantity": "shift from the substrate's own line, of a surface atom that the species has changed, in eV", "methods_and_checks": ["Plane-wave PAW DFT in VASP 6.6.1, as the difference of total energies with and without a core hole, corrected on a surface for the hole's periodic images. Each functional takes the same structure, which r²SCAN+rVV10 in our DFT code relaxed, mostly from a learned potential's proposal. Each element's binding energies are tied to one measured line, so the functionals' agreement on their size shows little, and it's their changes between members that test them. The runs have a frozen core, and on our test molecules r²SCAN's 2p shifts of Al, Si, P and S were on average 6 to 7% larger than all-electron PySCF's, by up to 0.6 eV, and some metals' were off by as large a share or more. A small shift whose initial- and final-state parts nearly cancel can be off by a larger one. A member with unlike atoms of an element gives the sort that its note names. Unless the quantity names an element, that atom can be of another element from one member to the next, as the one that binds comes first. Outside metals each face has its own zero, its vacuum level, so a change of binding energy between faces includes that of their potentials, and spectra wouldn't show it as it stands. Members can differ in their site and coverage, and their own records have the known errors."], "members": [{"member": "bare C54-TiSi₂(001)", "note": "2p3/2 of surface Ti bonded to 8 Si, and to O of the species; its sort is unchecked against measurements", "r²SCAN": 0.54, "RPBE": 0.51, "PBEsol": 0.51}, {"member": "bare CoSi₂(111), ending in a Si–Co–Si trilayer", "note": "2p3/2 of surface Si bonded to 3 Co and 3 Si, and to O of the species; its sort is unchecked against measurements", "r²SCAN": 0.34, "RPBE": 0.3, "PBEsol": 0.3}, {"member": "bare NiSi(010), in the setting Pnma, whose b is the shortest axis", "note": "2p3/2 of surface Ni bonded to 4 Si, and to O of the species; its sort is unchecked against measurements", "r²SCAN": -0.96, "RPBE": -0.94, "PBEsol": -0.93}, {"member": "bare NiAl(110)", "note": "2p3/2 of surface Al bonded to 6 Ni and 2 Al, and to O of the species; its sort is unchecked against measurements", "r²SCAN": 0.51, "RPBE": 0.49, "PBEsol": 0.49}, {"member": "bare RuAl(110)", "note": "3d5/2 of surface Ru bonded to 6 Al and 4 Ru, and to C and O of the species; its sort is unchecked against measurements", "r²SCAN": 0.46, "RPBE": 0.43, "PBEsol": 0.43}], "agreement": {"margin": 0.1, "all methods": {"on_each_member's_sign": {"agree": 5, "disagree": 0}, "on_each_pair's_order": {"agree": 7, "disagree": 0, "too_close_to_tell": 3}}, "RPBE against r²SCAN": {"on_each_member's_sign": {"agree": 5, "disagree": 0}, "on_each_pair's_order": {"agree": 7, "disagree": 0, "too_close_to_tell": 3}, "mean_difference": -0.02, "mean_absolute_difference_as_percent_of_the_mean_size": 5.0, "mean_absolute_difference_in_changes_between_members_as_percent_of_their_mean_size": 4.1}, "PBEsol against r²SCAN": {"on_each_member's_sign": {"agree": 5, "disagree": 0}, "on_each_pair's_order": {"agree": 7, "disagree": 0, "too_close_to_tell": 3}, "mean_difference": -0.018, "mean_absolute_difference_as_percent_of_the_mean_size": 5.3, "mean_absolute_difference_in_changes_between_members_as_percent_of_their_mean_size": 4.7}}}]}